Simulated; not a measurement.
{"film": "amorphous In–Ga–Zn oxide (In:Ga:Zn = 1:3:6)", "defect": "one added H", "method": "Plane-wave PAW DFT in VASP 6.6.1, with the potentials In_d, Ga_d_GW, Zn, O and H, at 450 eV, in a periodic amorphous cell of about 72 metal atoms, made self-consistent at the one k-point (¼, ¼, ¼). Each run begins with a rough one in PBEsol, which in a charged cell gives a BRMIX warning, as it starts from neutral atoms. Every run is a single point at a structure that r²SCAN relaxed in our DFT code, in a cell that a learned potential had quenched. A defect's structure is a minimum from a search about one site. It needn't be the lowest there, nor its charge the stable one. The cell has one defect for about 100 O, and a uniform background cancels any charge. Its O are matched to the perfect film's by the least movement, which also names any vacant site, and a distance from the defect is from the nearest of that site and its H. r²SCAN and LAK are meta-GGAs, and HSE06 is a screened hybrid. A shift is a core electron's binding energy, as XPS sees it, less its element's mean in the perfect cell. An initial-state shift has no hole, and is that of the depth of r²SCAN's 1s level, for the metals too. A shift with the hole comes from the cost in total energy of taking an electron from one atom's O 1s, In 3d, Ga 2p or Zn 2p shell and out of the cell, while the valence electrons relax, without spin, and the atoms and the other core electrons are held. That cost less the 1s level's depth is set against its mean over eight O, or two atoms of that metal, drawn at random from the perfect cell, and the difference is added to the initial-state shift. A defect's cell is aligned with the perfect one on the levels of the half of the atoms that lie furthest from the defect. The atoms described are any hydroxyl's O, the nearest metal to any H on metal and, where electrons are trapped, the nearby metal or pair of metals whose spheres gain most s electrons in r²SCAN. Beside an H, those must also match the metals that hold the electrons in our DFT code. If that leaves no O or no metal, the most changed one is added, which is that within 4 Å whose 1s level the defect moves most, up or down. In, Ga and Zn count as bonded to O within 2.65, 2.35 and 2.5 Å, and to H within 2.45, 2.2 and 2.25, and H to O within 1.3.", "film's_making": "The film is modelled by 8 cubic, periodic and stoichiometric cells of 154 atoms, with no surface and no hydrogen of their own. A learned potential cooled each from a melt, at 10 K/ps from 1,900 to 700 K, at no pressure. r²SCAN relaxed the cells to zero pressure, though a cube keeps a shear stress of about 1 GPa, and aged them: it put a vacancy (neutral, and +2) or a proton at each O, or a hydride beside each metal atom, relaxed, undid that and relaxed again, and kept any form that was over 0.04 eV lower with no O–O or metal–metal bond. A wider search can still find lower ones. A sputtered or ALD film isn't made so, and its structure may differ.", "known_errors": "An initial-state shift can have the wrong sign beside a defect: in our first 450 or so defects, r²SCAN's hole added 0.4 to 1.0 eV at a hydroxyl, and took 0.3 to 1.0 eV from a metal with trapped electrons, 0.2 ± 0.1 from a hydride's metal and 0.1 ± 0.2 from an O beside a vacancy. Beside a charged defect that was alone, with no free carriers, the shifts would be roughly 0.2 eV higher for each positive charge and lower for each negative one, which can be 100% of them, and that isn't added. The few drawn atoms leave the zero of the shifts with a hole unsure by about 0.04 eV, or 8% of a shift of 0.5 eV. In five defects' cells, a cutoff of 600 eV or four k-points moved r²SCAN's shifts by at most 0.01 eV, or 2% of their mean size. Between gases, such shifts were within about 5% of those of PySCF with all electrons, though each metal had only two or three gases. No larger cell was tried, and no second code has repeated a film.", "lab_check": "Against hydroxyls' measured O 1s shifts in eight crystalline hydroxides and oxyhydroxides, r²SCAN's were 14% (0.16 eV) off on average, mostly too small, which passes our bar of 25%. LAK's and HSE06's were 12% off. In amorphous InGaZnO₄, ZnGa₂O₄ and ZnAl₂O₄, seven separations of O 1s from a metal's line, less the same in that metal's own oxide, were 92% (0.23 eV) off in r²SCAN, which misses that bar, though the sources themselves scatter by 0.1 to 0.3 eV. The shifts of metal–metal bonds in GaSe and InSe had the right sign and were 33% too small, but are too few for a test. No shift at a vacancy or a hydride was checked.", "series": "XPS shifts: added H atoms in amorphous In–Ga–Zn oxide (In:Ga:Zn = 1:3:6)", "cell": {"name": "cell 2, site 80", "atoms_with_no_defect": "In7 Ga21 Zn42 O84", "side_Å": 12.38, "film's_density_g/cm³": 5.44}, "charge": "−1", "hydrogen_is": "H on metal", "atoms_within_4_Å_of_the_defect_or_described_below,_by_their_numbers_in_this_cell,_xyz_in_Å": "H 154: 0.00 0.00 0.00; Ga 25: -0.14 -1.47 0.72; Zn 45: -1.73 0.76 0.35; O 150: -1.98 -1.09 0.84; O 149: -0.44 2.39 0.49; O 114: 1.63 -1.90 -0.28; Ga 7: 1.97 -0.55 -1.50; O 80: 0.42 -0.48 -2.50; O 122: 0.82 -1.26 2.39; O 120: 2.67 0.93 -0.67; O 70: -2.41 1.29 -1.50; Zn 62: -0.78 2.73 -1.44; O 81: 1.52 1.42 2.43; O 112: -0.25 -3.36 0.57; Zn 31: 2.54 -1.85 1.51; Ga 17: 1.26 2.95 1.39; In 2: -2.21 -0.26 -2.91; O 89: 0.70 2.58 -2.67; O 113: -2.93 1.69 1.70; Ga 9: 0.91 0.26 3.77; Zn 66: 2.49 2.58 -1.72", "about_this_form": ["This form came from a search for H on metal, which usually isn't the lowest at this charge: in r²SCAN a hydroxyl beside a metal–metal bond is often lower."], "atoms": [{"line": "O 1s of atom 150", "is": "the most changed O within 4 Å", "neighbours_(and_how_many_O_each_metal_has)": "Zn at 1.88 Å (5 O), Ga at 1.89 Å (4 O), Zn at 1.92 Å (4 O)", "from_the_defect_Å": 2.42, "in_the_perfect_film": "Ga at 1.80 Å (4 O), Zn at 1.89 Å (4 O), Zn at 1.99 Å (5 O)", "moved_from_there_Å": 0.28, "initial-state_shift_in_r²SCAN_eV": -0.8, "of_which_the_change_from_the_perfect_film_eV": -1.14, "shift_with_the_hole_eV": {"r²SCAN": -0.89, "LAK": -0.9, "HSE06": -0.94}}, {"line": "Ga 2p of atom 25", "is": "the nearest metal to an H on metal", "neighbours": "O at 1.89, 1.90, 1.94 and 2.08 Å; H at 1.64 Å; nearest metal Zn at 2.76 Å", "from_the_defect_Å": 1.64, "in_the_perfect_film": "O at 1.80, 1.84, 1.88 and 1.89 Å; nearest metal Zn at 2.76 Å", "moved_from_there_Å": 0.31, "initial-state_shift_in_r²SCAN_eV": -0.29, "of_which_the_change_from_the_perfect_film_eV": -0.57, "shift_with_the_hole_eV": {"r²SCAN": -0.49, "LAK": -0.47, "HSE06": -0.54}}], "other_atoms_within_4_Å": {"columns": "the atom (and its neighbours), its distance from the defect in Å, its initial-state shift in r²SCAN, and the change in that from the perfect film, in eV", "rows": ["Zn 45 (4 O and 1 H, was 4 O) 1.92 -0.16 -0.30", "O 149 (InGaZn2) 2.48 -0.03 -0.24", "O 114 (Ga2Zn2) 2.52 -0.07 -0.60", "Ga 7 (4 O) 2.53 -0.21 -0.20", "O 80 (GaZn2, was InGaZn2) 2.58 -0.16 -0.19", "O 122 (Ga2Zn2) 2.83 0.15 -0.25", "O 120 (InGaZn) 2.90 -0.12 -0.11", "O 70 (InZn3) 3.11 0.39 -0.08", "Zn 62 (5 O) 3.19 0.06 -0.04", "O 81 (Ga3) 3.19 -0.29 -0.06", "O 112 (Ga2Zn) 3.42 -0.40 -0.32", "Zn 31 (4 O) 3.49 0.31 -0.22", "Ga 17 (5 O) 3.49 0.25 -0.06", "In 2 (4 O, was 5 O) 3.66 0.32 0.03", "O 89 (Zn4) 3.78 0.16 0.00", "O 113 (InGaZn2) 3.79 0.43 -0.13", "Ga 9 (5 O) 3.89 0.02 -0.04", "Zn 66 (4 O) 3.98 -0.10 -0.01"]}, "initial-state_shifts_in_r²SCAN_of_the_cell's_84_O": {"mean_change_from_the_perfect_film_of_the_11_within_4_Å_eV": -0.28, "greatest_eV": {"here": 0.78, "at_the_same_sites_in_the_perfect_film": 0.78}, "number_over_+0.8_eV": {"here": 0, "at_the_same_sites_in_the_perfect_film": 0}}, "rough_addition_to_the_shifts_beside_the_defect_if_it_were_alone,_with_no_background_or_free_carriers,_as_a_point_charge_in_the_film's_calculated_static_permittivity_eV": -0.23, "mean_seconds_for_one_hole_on_16_vCPUs,_with_the_last_two_starting_from_r²SCAN's_orbitals": {"the start in PBEsol": 177, "r²SCAN": 249, "LAK": 324, "HSE06": 2142}, "run_times": ["r²SCAN ground state, with core levels and field gradients, in VASP, 2 runs (154 to 155 atoms): 357 to 405 s each on 16 vCPUs (Intel Xeon).", "single points with a core hole in r²SCAN, then LAK, then HSE06, in VASP, 2 runs (155 atoms): 2,875 to 2,910 s each on 16 vCPUs (Intel Xeon).", "LAK ground state, with core levels and field gradients, in VASP (155 atoms): 537 s on 16 vCPUs (Intel Xeon).", "HSE06 ground state, with core levels and field gradients, in VASP (155 atoms): 2,986 s on 16 vCPUs (AMD EPYC)."]}